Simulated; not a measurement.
{"formula": "Sb2S2.25Se0.75", "space_group": "Pnma", "property": "random alloy", "of": {"alloy": "Sb2(S1-xSex)3", "x": 0.25}, "method": {"name": "r²SCAN+rVV10 on a special quasirandom cell of 80 atoms, at 0 K and without the entropy of mixing; the gap is HSE06's without spin–orbit coupling, self-consistent on one k-point, plus what a dense mesh adds in the end members, and with degenerate band edges averaged", "program": "The DFT code, and icet 4.0 for the arrangement", "known_error": "In our tests on 150 semiconductors to which it gave 1 to 4 eV, HSE06 missed the measured gap by 0.3 eV on average, and was up to about 1 eV too narrow in ionic ones; in 15 alloys, mostly of tetrahedral semiconductors, its bowing was 0.2 eV off on average."}, "notes": ["A point with no name holds a band edge of an end member, and in the alloy may lie on a valley's slope.", "The gap with spin–orbit coupling is HSE06's, less the 0.04 eV that the coupling takes from the end members' gaps in r²SCAN+rVV10, in proportion.", "Se is spread evenly over 3 kinds of site, though real atoms may prefer one.", "Coordinates of k are in the reciprocal axes of the conventional cell."], "values": {"band_gap_eV": 1.71, "band_gap_with_spin_orbit_eV": 1.67, "gap_type": "indirect", "valence_top_at": "Γ", "conduction_bottom_at": "zone-boundary point k = (0, 0, 0.5)", "least_direct_gap_eV": 1.85, "gaps_to_the_conduction_edge_at_other_points_eV": {"zone-boundary point k = (0.5, 0, 0)": 1.94, "near k = (0.04, 0.28, 0.01)": 2.01}, "bowing_at_this_x_eV": 0.14, "end_members_gaps_in_this_structure_eV": {"Sb2S3": 1.82, "Sb2Se3": 1.47}, "mixing_energy_meV_per_atom": 4.5, "interaction_parameter_eV_per_shared_site": 0.04, "formation_energy_eV_per_atom": -0.307, "density_g_per_cm3": 4.87, "volume_Å3_per_atom": 25.57, "volume_above_vegards_law_percent": 0.4, "mean_nearest_neighbour_distances_Å": {"Sb–S": 2.58, "Sb–Se": 2.7}}, "structure": {"cell": {"a": 11.625, "b": 3.875, "c": 11.351}, "sites": [["Sb", "4c", 0.03, 0.25, 0.1728], ["Sb", "4c", 0.3538, 0.25, 0.964], [{"S": 0.75, "Se": 0.25}, "4c", 0.0509, 0.25, 0.6235], [{"S": 0.75, "Se": 0.25}, "4c", 0.2058, 0.25, 0.3085], [{"S": 0.75, "Se": 0.25}, "4c", 0.3748, 0.25, 0.5593]], "relaxed_in": "r²SCAN+rVV10", "starting_structure": "one between the relaxed Sb2S3 and Sb2Se3, both begun in the structure of Sb2S3, which is a measured one from the Crystallography Open Database"}, "ground_state": {"method": "r²SCAN+rVV10", "program": "dft", "energy_above_hull_meV_per_atom": 4}, "notes_on_the_results": {"notes": ["The distances are means over each shared site's 1 or 2 or 3 nearest atoms.", "The structure is the supercell's average, in Sb2S3's symmetry, and the atoms lie up to 0.18 Å from its sites. A learned potential took the relaxation's first steps, and DFT finished it.", "The formation energy is relative to rhombohedral Sb, orthorhombic S₈ and trigonal Se."]}, "run_times": {"this_property": ["r²SCAN+rVV10 single point, 2 runs (20 atoms): 5 s (12 k-points) and 15 s (20 k-points, spin-polarised) on 4 vCPUs (AMD EPYC).", "r²SCAN+rVV10 relaxation, 2 runs (20 atoms): 28 s (90 k-points, 5 steps) and 39 s (20 k-points, 8 steps) on 4 vCPUs.", "r²SCAN+rVV10 single point with band energies, 2 runs (20 atoms, 20 k-points): 4 s (bands at 17 k-points) and 9 s (bands at 59 k-points) on 16 vCPUs (AMD EPYC).", "r²SCAN+rVV10 single point with band energies, 2 runs (20 atoms, 20 k-points, bands at 8 k-points): 7 to 8 s each on 4 vCPUs (AMD EPYC).", "r²SCAN+rVV10+SOC single point with band energies (20 atoms, 12 k-points, bands at 13 k-points): 11 s on 16 vCPUs (AMD EPYC).", "The learned potential PET-MAD, first guess at the structure, which DFT may not use (20 atoms): 13 s on 4 vCPUs (Intel Xeon).", "r²SCAN+rVV10 single point, 3 runs (20 atoms): from 22 s (32 k-points) to 55 s (20 k-points, spin-polarised) on 4 vCPUs (Intel Xeon), summing to 1.8 min.", "r²SCAN+rVV10 relaxation, 3 runs: from 27 s (20 atoms, 20 k-points, 11 steps) to 1.8 min (80 atoms, 2×2×2 k-mesh, 9 steps) on 16 vCPUs (Intel Xeon), summing to 2.8 min.", "r²SCAN+rVV10 single point with band energies, 4 runs: from 16 s (20 atoms, 20 k-points, bands at 41 k-points) to 36 s (80 atoms, 1 k-point, bands at 7 k-points) on 16 vCPUs (Intel Xeon), summing to 99 s.", "r²SCAN+rVV10 single point with band energies, 2 runs (20 atoms, 4 k-points, bands at 5 k-points): 18 to 25 s each on 4 vCPUs (Intel Xeon).", "The learned potential PET-MAD, relaxations of the shaken end members, with the choice of their supercell (80 atoms): 40 s on 4 vCPUs (Intel Xeon).", "HSE06 single point with band energies, 2 runs (20 atoms, 32 k-points, bands at 5 k-points): 37 to 44 s each on 32 vCPUs (Intel Xeon).", "HSE06 single point with band energies, 2 runs (20 atoms, 4 k-points, bands at 5 k-points): 66 to 75 s each on 16 vCPUs (Intel Xeon).", "icet and the learned potential PET-MAD, search for a special quasirandom structure, and its relaxation to start DFT from (80 atoms): 70 s on 4 vCPUs (Intel Xeon).", "r²SCAN+rVV10+SOC single point with band energies, 2 runs (20 atoms, 4 k-points, bands at 5 k-points): 9 s each on 16 vCPUs.", "HSE06 single point with unfolded bands (80 atoms, 1 k-point, bands at 4 k-points): 49 min on 16 vCPUs (Intel Xeon).", "Together these used 16 vCPU-hours.", "Of these, the runs added for a random alloy's supercell (methods run: r²SCAN+rVV10, a learned potential, HSE06, r²SCAN+rVV10+SOC) used 16 vCPU-hours.", "A calculation may also rest on runs that weren't added for it.", "Its runs, timed or not, include those on its pure end members."]}}